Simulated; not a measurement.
{"formula": "Bi2Te3", "space_group": "R-3m", "property": "point defect", "of": {"defect": "Sn on Bi's site"}, "method": {"name": "r²SCAN+rVV10 supercell at one k-point, searched from several starting structures in PBEsol, corrected for its size, and set against HSE06's band edges, with the energies of the states that are stable or nearly so from a larger supercell of 95 atoms", "program": "VASP 6.6.1, with our DFT code for the band edges and the permittivity, and pydefect 0.10.1 for the correction", "known_error": "Twenty donors' levels were 0.15 eV from measured ones on average, but the seven deeper than 0.1 eV were 0.4 off and the worst 1.4; formation energies were 0.5 eV off for Schottky and Frenkel pairs, nearly all in halides, and a like calculation of neutral oxygen vacancies was 0.8 eV off; those tests had no larger supercell."}, "notes": ["Charges from +1 to −1 were calculated, in a supercell of 50 atoms whose images lie 11.6 Å apart. There, at one mean-value k-point, away from Γ, VASP relaxed 13 defect structures with PBEsol, and then, with r²SCAN+rVV10, the best at each charge that the defect held. A relaxation stops, often at its first step in the second functional, once it is predicted to gain under 4 meV more in the first or 8 meV in the second, and that gain is counted. One that runs out of steps may have up to 50 meV left. The size correction (after Kumagai and Oba) uses a static permittivity of 23 to 101 by axis.", "Only the nearest neighbours are listed, so longer bonds may be left out.", "The remaining notes are on the crystal's structure and ground state.", "The ground state's two gaps alone don't show whether spin–orbit coupling has inverted the bands.", "Without spin–orbit coupling, the gap in r²SCAN+rVV10 of a compound of Pb, Bi or Po can be far wider than the real one, as it is in PbTe and Bi₂Te₃.", "With spin–orbit coupling a gap in r²SCAN+rVV10 is usually too narrow, unless the bands are inverted, so it needn't be nearer the real one than the gap without."], "caution": "Some of these results are doubtful; see the notes after them.", "structure": {"cell": {"a": 4.393, "c": 31.468}, "sites": [["Bi", "6c", 0, 0, 0.3982], ["Te", "3a", 0, 0, 0], ["Te", "6c", 0, 0, 0.2141]], "relaxed_in": "r²SCAN+rVV10", "starting_structure": "a measured one from the Crystallography Open Database"}, "values": {"host_band_gap_eV": 0.85, "stable_charges": [0, -1], "further_charges_may_be_stable": true, "transition_levels": [{"charges": "0/-1", "above_valence_band_eV": 0.08, "below_conduction_band_eV": 0.78}], "formation_energy_with_fermi_level_at_valence_band_top_eV": {"0": 0.39, "-1": 0.47}, "formation_energy_with_fermi_level_in_mid_gap_eV": 0.04, "growth_for_these_energies": {"favours_the_defect": "most", "chemical_potentials_from_elements_at_0_K_eV": {"Sn": -0.6, "Bi": -0.68}, "in_equilibrium_with": ["elemental Te", "solid Bi₂SnTe₄ from the Materials Project"]}, "unpaired_electrons": {"0": 1, "-1": 0}}, "ground_state": {"method": "r²SCAN+rVV10", "program": "our DFT code", "energy_above_hull_meV_per_atom": 0, "magnetic_order": "none"}, "notes_on_the_results": {"notes": ["Aligned by the mean electrostatic potential, HSE06's valence-band top lies 0.15 eV below r²SCAN+rVV10's, and its conduction-band bottom 0.02 eV above r²SCAN+rVV10's, whose gap is 0.68 eV with the supercell's settings. These values leave out spin–orbit coupling, which narrows the ground state's gap by 0.63 eV. Unless it is said below, a deep level stays put while those edges move, so its depth changes by that edge's shift.", "With r²SCAN+rVV10, VASP also relaxed the states that are stable or nearly so in a larger supercell, of 95 atoms whose images lie 15.2 Å apart, and corrected them likewise. That changed their energies by +0.02 eV at 0 and +0.01 eV at −1. The results include those changes, while the structures and any other state's energy are the first cell's. Counting from the valence-band top, the first cell alone gave (0/−1) at 0.08 eV.", "At a charge of 0 the hole has a wide orbital made of the band's own states, so that hole's energy is counted from the valence-band top, and moves with it from r²SCAN to HSE06.", "At a charge of −1, it has 6 Te at 3.04 to 3.28 Å, where Bi had 6 Te at 3.06 to 3.26 Å. At a charge of 0, with one unpaired electron and 42% of the atoms' spin on one Sn and three Te, it has 6 Te at 3.00 to 3.26 Å, where Bi had 6 Te at 3.06 to 3.26 Å.", "These further numbers aren't settled. A state at a charge of +1 isn't counted, since a carrier is too loosely held for this method to be trusted on its energy. If it is counted, then by r²SCAN+rVV10's own states, at +1, 0 and −1, (+1/0) lies 0.06 eV above the valence-band top. A carrier in a wide orbital is counted from its band edge there, and moves with it from r²SCAN to HSE06. The energy of so spread a hole depends on the cell. At its one k-point, the perfect crystal's highest filled level lies 0.14 eV below the valence-band top.", "With the Fermi level less than 0.39 eV below the conduction-band bottom its energy is below zero, so it would form until it had pushed the Fermi level back.", "The remaining notes are on the crystal's structure and ground state.", "Learned potentials relaxed some other structures of this formula and put them higher, and DFT didn't calculate them, so one may still be lower."]}, "run_times": {"this_property": ["Our DFT code, r²SCAN single point, 2 runs (5 atoms): 4 s (64 k-points) and 5 s (338 k-points) on 4 vCPUs (AMD EPYC).", "Our DFT code, r²SCAN single point with band energies, 3 runs (5 atoms): from 5 s (144 k-points, bands at 23 k-points) to 10 s (144 k-points, bands at 94 k-points) on 4 vCPUs (AMD EPYC), summing to 21 s.", "Our DFT code, HSE06 single point with band energies (5 atoms, 100 k-points, bands at 6 k-points): 66 s on 16 vCPUs (AMD EPYC).", "Our DFT code, r²SCAN DFPT Γ-point phonons, permittivity and Born charges with their ground state (5 atoms, 338 k-points, 3,136-point k-mesh for the density and further k-points of its own for the field's response): 84 s on 16 vCPUs (AMD EPYC).", "pydefect, finite-size charge corrections, 13 runs: 2 to 3 s each on 4 vCPUs, summing to 28 s.", "Its runs, timed or not, include those on the perfect crystal, and any on an element, but not those behind its hull of competing phases."]}}